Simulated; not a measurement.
{"formula": "Ti4CoPd3", "space_group": "P4/mmm", "property": "Bader charges", "method": {"name": "r²SCAN, with Bader's analysis of the density", "program": "our DFT code", "known_error": "In our tests on over 100 crystals, our DFT code's and VASP's mean charges of an element differed by 0.01 e in the median, and by about 0.3 e at most, in perchlorates, where our DFT code's match a calculation with all the electrons."}, "notes": ["Sites are numbered by element in the order of the structure's list, and are given only where an element's atoms differ by 0.05 e or more.", "A Bader charge is not an oxidation state: in a salt it's usually smaller, and in an alloy it also counts how the atoms share the space.", "Our own script averages the atoms' charges, and gives any maximum of the density on a bond between two like atoms of a non-metal or metalloid to those atoms.", "Electrons between the atoms, as in an electride, count as an atom's unless the density has a maximum there.", "The remaining notes are on the crystal's structure and ground state.", "r²SCAN puts the magnetic metals Cr, Fe and Co too low in energy beside many of their compounds, so one that has been made can seem unstable, most of all where that element is among its competing phases.", "r²SCAN can give a metal moments that are too large, or that the real one lacks, and can choose the wrong order."], "caution": "The crystal's structure or ground state is in some doubt; see the notes after the results.", "structure": {"cell": {"a": 2.874, "c": 14.455}, "sites": [["Ti", "2g", 0, 0, 0.1074], ["Ti", "2g", 0, 0, 0.3693], ["Co", "1c", 0.5, 0.5, 0], ["Pd", "1d", 0.5, 0.5, 0.5], ["Pd", "2h", 0.5, 0.5, 0.236]], "relaxed_in": "r²SCAN", "starting_structure": "a calculated one from the Alexandria database"}, "values": {"mean_charges_e": {"Ti": 1.28, "Co": -1.35, "Pd": -1.25}, "charges_of_unlike_sites_e": {"Pd1": -1.3, "Pd2": -1.23}, "mean_basin_volumes_Å3": {"Ti": 10.6, "Co": 16.4, "Pd": 20.3}}, "ground_state": {"method": "r²SCAN", "program": "our DFT code", "energy_above_hull_meV_per_atom": 31, "magnetic_order": "ferrimagnetic", "kind_of_order_is_decided_in_this_method": false}, "notes_on_the_results": {"notes": ["The remaining notes are on the crystal's structure and ground state.", "The magnetic order is undecided, since the lowest states are too close to rank with confidence.", "In its magnetic order, a distortion shifts atoms by up to 0.01 Å, which is averaged out in the structure that is given."]}, "run_times": {"this_property": ["Our DFT code, r²SCAN single point with Bader charges (8 atoms, 784 k-points, spin-polarised): 4.2 min on 4 vCPUs (AMD EPYC)."]}}